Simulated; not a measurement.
{"formula": "Li6CoOF6", "space_group": "C2/m", "property": "electric field gradients and quadrupole couplings", "method": {"name": "r²SCAN+U (U = 2.3 eV on Co)", "program": "dft", "known_error": "In our tests on 74 crystals, none a known magnet or with a U, 83 quadrupole couplings lay typically 10% from the measured ones, but small ones can be far off, and in four salts with nearly degenerate d orbitals Fe's Mössbauer splittings were mostly 1.6 to 3 times too large."}, "notes": ["The gradients are for atoms at rest. Vzz is the tensor's principal value of largest size. A coupling is the size of eQVzz/h, for the isotope's tabulated quadrupole moment Q (Stone, IAEA, INDC(NDS)-0833, 2021). A site's number counts its element's sites in the structure's order.", "The gradients are those of the magnetic state, whose order, uneven filling of the orbitals or slight distortion can give a site a gradient or an asymmetry that the structure's symmetry forbids. Where it makes a site's atoms differ, the largest is given. An NQR line leaves out the hyperfine field of that order, which would split it.", "The remaining notes are on the crystal's structure and ground state.", "In our tests on five chlorides and bromides, the gap in r²SCAN with a U was up to 1.5 eV too narrow. We have tested no fluoride, whose gap may be several eV too narrow.", "r²SCAN+U can choose the wrong magnetic order, or give one to a crystal that really has none.", "With a U, an order of the d orbitals can distort a crystal far more than it really does."], "caution": "The crystal's structure or ground state is in some doubt; see the notes after the results.", "values": {"sites": {"Li1": {"Vzz_1e21_V_per_m2": -0.015, "asymmetry": 0.03, "isotope": "7Li", "quadrupole_coupling_size_MHz": 0.015, "highest_NQR_line_MHz": 0.007}, "Li2": {"Vzz_1e21_V_per_m2": -0.028, "asymmetry": 0.01, "isotope": "7Li", "quadrupole_coupling_size_MHz": 0.027, "highest_NQR_line_MHz": 0.014}, "Li3": {"Vzz_1e21_V_per_m2": -0.064, "asymmetry": 0.05, "isotope": "7Li", "quadrupole_coupling_size_MHz": 0.062, "highest_NQR_line_MHz": 0.031}, "Co": {"Vzz_1e21_V_per_m2": -8.42, "asymmetry": 0.74, "Vzz_axis": "at 67° to its shortest bond (to O)", "isotope": "59Co", "quadrupole_coupling_size_MHz": 85.5, "highest_NQR_line_MHz": 17.3}, "O": {"Vzz_1e21_V_per_m2": -5.98, "asymmetry": 0.02, "isotope": "17O", "quadrupole_coupling_size_MHz": 3.7, "highest_NQR_line_MHz": 1.11}, "F1": {"Vzz_1e21_V_per_m2": 1.77, "asymmetry": 0.08}, "F2": {"Vzz_1e21_V_per_m2": -0.119, "asymmetry": 0.2}, "F3": {"Vzz_1e21_V_per_m2": -0.049, "asymmetry": 0.52}}}, "structure": {"cell": {"a": 28.641, "b": 2.868, "c": 2.866, "beta": 95.42}, "sites": [["Li", "4i", 0.1464, 0, 0.1521], ["Li", "4i", 0.2847, 0, 0.2827], ["Li", "4i", 0.4247, 0, 0.4174], ["Co", "2a", 0, 0, 0], ["O", "2d", 0, 0.5, 0.5], ["F", "4i", 0.0774, 0, 0.0885], ["F", "4i", 0.2154, 0, 0.2174], ["F", "4i", 0.354, 0, 0.348]], "relaxed_in": "r²SCAN+U (U = 2.3 eV on Co)", "starting_structure": "a calculated one from the Materials Project"}, "ground_state": {"method": "r²SCAN+U", "program": "dft", "energy_above_hull_meV_per_atom": 29, "magnetic_order": "antiferromagnetic"}, "notes_on_the_results": {"notes": ["By Löwdin's projections, Co's d orbitals hold 7.28 electrons, and dxy + dx²−y² − (dxz + dyz)/2 − dz² is −0.47, with z along the axis of Vzz. These counts move charge from anions to cations, so they compare only between sites with like neighbours, and to about 0.03 electron. A positive imbalance makes Vzz more positive, but uneven p orbitals, which aren't counted, often outweigh it.", "The remaining notes are on the crystal's structure and ground state.", "The crystal's structure is within 0.1 Å of space group I4/mmm.", "The crystal's relaxation began in space group I4/mmm with 14 atoms in the primitive cell, and didn't keep that symmetry.", "The electrons with a U may settle in several states, and this is the lowest that a search found in this cell."]}, "run_times": {"this_property": ["r²SCAN+U single point with electric field gradients (28 atoms, 225 k-points, spin-polarised): 90 s on 16 vCPUs (Intel Xeon).", "r²SCAN+U single point (28 atoms, 225 k-points, spin-polarised): 1.7 min on 16 vCPUs (Intel Xeon).", "Together these used 52 vCPU-minutes."]}}